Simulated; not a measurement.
{"formula": "Na2SrBr4", "space_group": "Imma", "property": "relaxed structure and formation energy", "method": {"name": "r²SCAN+rVV10", "program": "dft"}, "notes": ["A learned potential took the relaxation's first steps, and DFT finished it. No distortion of lower symmetry was looked for, except any that an order of spins or orbitals brings, so the crystal may be unstable against one.", "The hull is built from a list of measured and predicted phases of these elements, in the same method. Most of those were relaxed by a learned potential and then loosely by DFT, which in a few left the potential's cell as it was.", "A label such as Na1 counts that element's sites, in the structure's order.", "The formation energy is relative to bcc Na, fcc Sr (ferromagnetic in r²SCAN+rVV10, unlike the real metal; the moments lower that metal by about 8 meV per Sr atom) and solid Br₂.", "Our list of phases has no other structure of this formula, so none was compared.", "The gap of a halide in r²SCAN+rVV10 is typically 25 to 35% too narrow, by our tests."], "values": {"formation_energy_eV_per_atom": -2.01, "energy_above_hull_meV_per_atom": 57, "cohesive_energy_eV_per_atom": 3.46, "band_gap_eV": 4.87, "gap_is_direct": true, "least_direct_gap_eV": 4.87, "density_g_per_cm3": 3.23, "volume_Å3_per_atom": 33.33, "magnetic_order": "none", "dimensions_of_bonding": 3, "is_polar": false, "nearest_neighbours_Å": {"Na–Br": 2.81, "Sr–Br": 3.01}, "neighbours": {"Na1": "6 Br (4 at 2.95 and 2 at 2.99 Å) [NaBr₆ octahedron]", "Na2": "4 Br (2 at 2.81 and 2 at 2.84 Å) [NaBr₄ tetrahedron, angles 103 to 123°]", "Sr": "6 Br (2 at 3.01 and 4 at 3.05 Å) [SrBr₆ octahedron, angles 85 to 95°]", "Br1": "3 Na (1 at 2.81 and 2 at 2.95 Å) and 1 Sr at 3.01 Å", "Br2": "2 Na at 2.84 and 2.99 Å and 2 Sr at 3.05 Å"}, "lowest_mixture_of_other_formulas": [{"formula": "NaBr", "space_group": "Fm-3m", "share_of_atoms": 0.571, "formation_energy_eV_per_atom": -1.8, "structure_is_from": "the Materials Project"}, {"formula": "SrBr2", "space_group": "P4/n", "share_of_atoms": 0.429, "formation_energy_eV_per_atom": -2.424, "structure_is_from": "the Materials Project"}], "energy_above_that_mixture_meV_per_atom": 57}, "structure": {"cell": {"a": 8.527, "b": 9.01, "c": 12.147}, "sites": [["Na", "4c", 0.25, 0.25, 0.25], ["Na", "4e", 0, 0.25, 0.6418], ["Sr", "4a", 0, 0, 0], ["Br", "8h", 0, 0.0233, 0.2473], ["Br", "8i", 0.2403, 0.25, 0.0039]], "relaxed_in": "r²SCAN+rVV10", "before_relaxation": {"source": "a calculated one from the Alexandria database", "space_group": "Imma", "cell": {"a": 8.649, "b": 9.129, "c": 12.626}, "sites": [["Na", "4c", 0.25, 0.25, 0.25], ["Na", "4e", 0, 0.25, 0.64], ["Sr", "4a", 0, 0, 0], ["Br", "8h", 0, 0.0187, 0.2412], ["Br", "8i", 0.2392, 0.25, 0.006]]}}, "notes_on_the_results": {"notes": ["Through its 6 Br, Na1 shares edges with 2 Na and 4 Sr, and corners with 6 Na (Na–Br–Na 127°). Through its 4 Br, Na2 shares corners with 6 Na (Na–Br–Na 127°) and 6 Sr. Through its 6 Br, Sr shares edges with 4 Na and 2 Sr, and corners with 6 Na.", "The relaxed crystal is itself among the listed phases, one from Alexandria.", "No moments survive from a start with parallel spins.", "The band gap is direct, at Γ."], "on_the_method": {"known_error": "On compounds with a large volume per atom in our tests, it missed measured formation enthalpies by 0.06 eV per atom and volumes by 1.7% on average. Its competing phases and elements may have used any of our builds. Put on one zero, their energies agreed within 0.13 meV per atom in nine of ten, but about one magnetic run in fifty ended in another state."}}, "run_times": {"relaxation_and_ground_state": ["The learned potential PET-MAD, first guess at the structure, which DFT may not use (14 atoms): 10 s on 4 vCPUs (AMD EPYC).", "r²SCAN+rVV10 single point (14 atoms, 3×3×3 k-mesh, spin-polarised): 23 s on 4 vCPUs (Intel Xeon).", "r²SCAN+rVV10 single point (14 atoms, 96 k-points): 10 s on 16 vCPUs (Intel Xeon).", "r²SCAN+rVV10 relaxation (14 atoms, 3×3×3 k-mesh, 5 steps): 8 s on 16 vCPUs (Intel Xeon).", "r²SCAN+rVV10 single point with band energies (14 atoms, 3×3×3 k-mesh, bands at 55 k-points): 13 s on 16 vCPUs (Intel Xeon).", "r²SCAN+rVV10 single point with band energies (14 atoms, 3×3×3 k-mesh, bands at 4 k-points): 11 s on 4 vCPUs (Intel Xeon).", "Together these used 11 vCPU-minutes."]}}